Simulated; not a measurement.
{"formula": "Ca3Ta3NbN8", "space_group": "R-3m", "property": "relaxed structure and formation energy", "method": {"name": "r²SCAN", "program": "dft", "known_error": "On compounds other than oxides and halides in our tests, it missed measured formation enthalpies by 0.06 eV per atom and volumes by 1.6% on average. Its competing phases and elements may have used any of our builds. Put on one zero, their energies agreed within 0.13 meV per atom in nine of ten, but about one magnetic run in fifty ended in another state."}, "notes": ["A learned potential took the relaxation's first steps, and DFT finished it. No distortion of lower symmetry was looked for, except any that an order of spins or orbitals brings, so the crystal may be unstable against one.", "The values with spin–orbit coupling rest on a further run, with no atom moved. All the others leave it out.", "The hull is built from a list of measured and predicted phases of these elements, in the same method. Most of those were relaxed by a learned potential and then loosely by DFT, which in a few left the potential's cell as it was.", "In our tests the cohesive energies of 22 transition metals missed by 0.4 eV per atom on average, and a compound carries its elements' errors in proportion.", "The states at the Fermi level are averaged over about 0.1 eV.", "A label such as N1 counts that element's sites, in the structure's order.", "The formation energy is relative to fcc Ca, bcc Ta, bcc Nb and N₂ molecules.", "Our list of phases has no other structure of this formula, so none was compared."], "structure": {"cell": {"a": 6.248, "c": 16.822}, "sites": [["Ca", "9d", 0.5, 0, 0.5], ["Ta", "9e", 0.5, 0, 0], ["Nb", "3a", 0, 0, 0], ["N", "6c", 0, 0, 0.2618], ["N", "18h", 0.1673, 0.8327, 0.5998]], "relaxed_in": "r²SCAN", "before_relaxation": {"source": "a calculated one from the Alexandria database", "space_group": "R-3m", "cell": {"a": 6.283, "c": 16.925}, "sites": [["Ca", "9d", 0.5, 0, 0.5], ["Ta", "9e", 0.5, 0, 0], ["Nb", "3a", 0, 0, 0], ["N", "6c", 0, 0, 0.2616], ["N", "18h", 0.1662, 0.8338, 0.5992]]}}, "values": {"formation_energy_eV_per_atom": -1.368, "energy_above_hull_meV_per_atom": 53, "cohesive_energy_eV_per_atom": 6.36, "band_gap_eV": 0.0, "states_at_fermi_level_per_eV_per_atom": 0.22, "unenhanced_sommerfeld_coefficient_mJ_per_K2_per_mol_of_atoms": 0.51, "density_g_per_cm3": 7.6, "volume_Å3_per_atom": 12.64, "magnetic_order": "none", "formation_energy_with_spin_orbit_eV_per_atom": -1.364, "band_gap_with_spin_orbit_eV": 0.0, "states_at_fermi_level_with_spin_orbit_per_eV_per_atom": 0.22, "dimensions_of_bonding": 3, "is_polar": false, "nearest_neighbours_Å": {"Nb–N": 2.12, "Ta–N": 2.13, "Ca–N": 2.41}, "neighbours": {"Ca": "6 N (2 at 2.41 and 4 at 2.46 Å) [CaN₆ octahedron, angles 78 to 102°]", "Ta": "6 N (4 at 2.13 and 2 at 2.17 Å), 4 Ta at 3.12 Å and 2 Nb at 3.12 Å [TaN₆ octahedron, angles 85 to 95°]", "Nb": "6 N at 2.12 Å and 6 Ta at 3.12 Å [NbN₆ octahedron, angles 86 to 94°]", "N1": "3 Ta at 2.17 Å and 3 Ca at 2.41 Å", "N2": "1 Nb at 2.12 Å, 2 Ta at 2.13 Å and 2 Ca at 2.46 Å"}, "shortest_distances_of_other_pairs_Å": {"Ca–Ca": 3.12, "Ca–Ta": 3.33, "Ca–Nb": 3.33}, "lowest_mixture_of_other_formulas": [{"formula": "CaTa2N4", "space_group": "Cmcm", "share_of_atoms": 0.467, "formation_energy_eV_per_atom": -1.394, "structure_is_from": "OQMD"}, {"formula": "Ca2TaN3", "space_group": "Cmc2_1", "share_of_atoms": 0.4, "formation_energy_eV_per_atom": -1.48, "structure_is_by_analogy": true}, {"formula": "NbN", "space_group": "P-62m", "share_of_atoms": 0.133, "formation_energy_eV_per_atom": -1.338, "structure_is_by_analogy": true}], "energy_above_that_mixture_meV_per_atom": 53}, "notes_on_the_results": {"notes": ["Through its 6 N, Ca shares edges with 4 Ca, 4 Ta and 2 Nb, and corners with 6 Ta. Through its 6 N, Ta shares edges with 4 Ca, 4 Ta and 2 Nb, and corners with 6 Ca. Through its 6 N, Nb shares edges with 6 Ca and 6 Ta.", "No lower state came from starting with parallel spins."]}, "run_times": {"relaxation_and_ground_state": ["The learned potential PET-MAD, first guess at the structure, which DFT may not use (15 atoms): 14 s on 4 vCPUs (AMD EPYC).", "r²SCAN single point, 5 runs (15 atoms): from 12 s (6×6×6 k-mesh, light settings) to 22 s (6×6×6 k-mesh, spin-polarised, light settings) on 4 vCPUs (AMD EPYC), summing to 88 s.", "r²SCAN relaxation (15 atoms, 6×6×6 k-mesh, 5 steps): 8 s on 16 vCPUs (AMD EPYC).", "r²SCAN single point with band energies (15 atoms, 320 k-points, bands at 162 k-points): 12 s on 16 vCPUs (AMD EPYC).", "r²SCAN single point with density of states (15 atoms, 100 k-points, 800-point k-mesh for the density of states): 12 s on 16 vCPUs (AMD EPYC).", "r²SCAN+SOC single point with density of states (15 atoms, 100 k-points, 800-point k-mesh for the density of states): 29 s on 16 vCPUs (AMD EPYC).", "Together these used 23 vCPU-minutes."]}}